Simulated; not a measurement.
{"formula": "ZnMoF5", "space_group": "P2_1/c", "property": "band gap", "method": {"name": "HSE06, without phonons or spin–orbit coupling", "program": "dft", "known_error": "In our one test on a magnet of a 4d or 5d metal HSE06's gap was about 2 eV wider than the measured one, and in 44 magnetic insulators of 3d metals it missed by 0.7 eV on average."}, "notes": ["Excitations within a partly filled d shell can absorb light far below this gap.", "An atomic sphere holds only a third to three quarters of a 4d or 5d ion's spin.", "The remaining notes are on the crystal's structure and ground state.", "The gap in r²SCAN+U may be too narrow, but a U on Mo or W can also open a gap in a crystal that is really a metal.", "r²SCAN+U can choose the wrong magnetic order, or give one to a crystal that really has none."], "caution": "The crystal's structure or ground state is in some doubt; see the notes after the results.", "values": {"band_gap_eV": 3.79, "gap_type": "direct", "valence_top_at": "Γ", "conduction_bottom_at": "Γ", "least_direct_gap_eV": 3.79, "sizes_of_the_largest_moments_within_atomic_spheres_μB": {"Mo": 1.71}}, "structure": {"cell": {"a": 5.079, "b": 10.223, "c": 7.736, "beta": 108.08}, "sites": [["Zn", "4e", -0.0124, -0.0011, 0.2832], ["Mo", "4e", 0.4074, 0.2417, 0.1341], ["F", "4e", 0.0778, 0.118, 0.1111], ["F", "4e", 0.1572, 0.1026, 0.5149], ["F", "4e", 0.2439, 0.6428, 0.8222], ["F", "4e", 0.3641, 0.5838, 0.2507], ["F", "4e", 0.3768, 0.1751, 0.874]], "relaxed_in": "r²SCAN+U (U = 2.7 eV on Mo)", "starting_structure": "a calculated one from the Alexandria database"}, "ground_state": {"method": "r²SCAN+U", "program": "dft", "energy_above_hull_meV_per_atom": 67, "band_gap_eV": 3.55, "magnetic_order": "ferromagnetic", "kind_of_order_is_decided_in_this_method": false}, "notes_on_the_results": {"notes": ["Both edges belong to the majority spin.", "The remaining notes are on the crystal's structure and ground state.", "The magnetic order is undecided, since the lowest states are too close to rank with confidence.", "The gap depends on the order: in r²SCAN+U and on the same k-points, another state, with opposed spins and no net moment, has a gap that is 0.12 eV wider."]}, "run_times": {"this_property": ["HSE06 single point with band energies (28 atoms, 20 k-points, bands at 8 k-points, spin-polarised): 71 s on 16 vCPUs (AMD EPYC).", "PBEsol+U single point (28 atoms, 6 k-points, spin-polarised): 11 s on 4 vCPUs (AMD EPYC).", "HSE06 single point (28 atoms, 20 k-points, spin-polarised): 31 s on 16 vCPUs (AMD EPYC).", "Together these used 28 vCPU-minutes."]}}